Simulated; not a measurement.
{"material": "amorphous SiO₂/largely crystalline HfO₂ with an oxide layer of 50% Be and 50% V, at 10.9×10¹⁴ cations/cm²", "family": "thinner and thicker dipole layers between amorphous silica and largely crystalline hafnia", "design": {"dopant": "V", "codopant": "Be", "share": 50, "cations": 12}, "added_cations_1e14_per_cm2": {"Be": 5.44, "V": 5.44}, "method": "Learned potentials made this structure. NEP89 quenched the two films, and PET-MAD relaxed them, and then, with every mass set to 25 u, melted the middle of the stack at 5000 K, held it at 3200 K for 4.5 ps, cooled it to 1400 K in 9 ps and then to 100 K, and relaxed it. r²SCAN at 500 eV (PAW, Γ point, dipole correction) then relaxed it for up to 12 steps, towards 0.12 eV/Å. Atoms tagged 0 stayed where the potentials put them, and those tagged 2 moved as one body. The undoped stacks' and crystalline oxides' values were calculated beforehand in the DFT code, with the same PAW files. A threshold shift is the vacuum step of a blank, which is the same stack with a layer of HfO₂, less this stack's. The blank's layer has as many cations as this one. What HSE06 adds to the blank is taken from a blank with eight. No cell was tested for whether bonds still join the silica to the hafnia.", "check_against_measurements": "At this dose the method failed its check. With La, Al and Y, mean shifts from the blank were 0.37 V off, where predicting no shift gives 0.29, though the three came out in the measured order. From the stack with no layer, which wasn't the check's zero, they were 0.20 V off. The measured values were interpolated or scaled from other doses, and the other elements and quantities are unchecked at this one. No measured shift was compared for Be. No measured shift was compared for V.", "limits": "There is no silicon channel, gate metal or fixed charge, and the layer was put at the interface by hand. The potentials have no explicit long-range electrostatics. PET-MAD's energies favour large dipoles more than r²SCAN's do, so it probably exaggerates differences between layers. The slab's free faces can set its gap. The melt's height is fixed by an assumed volume for each oxide, which the added thickness mostly repeats.", "note": "This is one small glass. Its step scatters from glass to glass by 0.6 to 1.2 V, depending on the layer, so only the mean of many is a prediction. A state's shares are as the DFT code divides it among the atoms, and another division would give other shares.", "zero_of_the_shifts": "The blank only adds HfO₂ to HfO₂, which should shift nothing, yet its vacuum step lies 0.41 ± 0.05 V from that of the stack with no layer, for an unknown cause. So the zero of these shifts is unsure by about that much, and those from the blank were mostly more negative than the measured ones. This layer's mean shift is negative from the blank and positive from the stack with no layer, so the calculation doesn't show which way it moves a threshold.", "threshold_shift_of_all_cells_V": {"mean": -0.042, "standard_error": 0.078, "cells": 124, "mean_from_the_stack_with_no_layer": 0.357}, "r2SCAN": {"vacuum_step_hafnia_less_silica_eV": -1.145, "slab_gap_eV": 2.258, "highest_filled_state_shares": {"O": 0.95, "Si": 0.0, "Hf": 0.05, "V": 0.0, "Be": 0.0}, "lowest_empty_state_shares": {"O": 0.23, "Si": 0.0, "Hf": 0.02, "V": 0.75, "Be": 0.0}, "threshold_shift_V": -0.665, "largest_force_left_eV_per_angstrom": 0.088, "dopants": {"Be": {"effective_coordination_number": 3.53, "oxygen_bond_angstrom": 1.609, "share_of_its_oxygens_on_Si": 0.32, "share_of_its_oxygens_on_Hf": 0.47}, "V": {"effective_coordination_number": 3.79, "oxygen_bond_angstrom": 1.715, "share_of_its_oxygens_on_Si": 0.17, "share_of_its_oxygens_on_Hf": 0.48}}, "Si_O_Si_bridges": 43, "oxygens_on_one_Si": 10, "O_O_bonds": 0}, "structure_from_the_learned_potentials": {"cell_angstrom": [10.5, 10.5, 30.0], "elements": "O Si Si Si O O O Si O O O Si Si O Si O Si Si Si O Si O O Si O O O Si Si O O O O O Si O O Si O O Si O O O O Si O O Si O O O O Si O Si O O O Si Si O O Si O O O O O O O O Hf O O Hf O O O O Hf O O Hf Hf O Hf O O O Hf O Hf O O O O O Hf O Hf O O O Hf O O Hf O O Hf Hf O O Hf O O O O Hf Hf O O O O Hf O Hf O O Hf O O O Hf O O O Hf O Hf O O Hf O V O O O O O O O O O O O O Be V V V O O Be O V O Be O Be Be V O O Be O", "tags": "111000111110010001101110010110011100010110000011001010110000011100100001212122111212211222111112212121112212111121222211221111222212112222221121111111111111111111111111111111111", "positions_angstrom": [[2.144, 5.804, 17.708], [4.41, 4.653, 11.418], [6.606, 7.127, 9.192], [1.159, 3.825, 6.016], [6.919, 7.622, 6.032], [6.469, 1.469, 6.253], [10.359, 4.154, 9.942], [9.552, 3.507, 11.171], [0.128, 0.707, 13.37], [9.788, 0.608, 10.208], [4.424, 10.247, 10.998], [8.874, 3.632, 6.342], [10.361, 4.846, 8.517], [2.889, 8.095, 10.656], [3.841, 4.795, 5.82], [1.033, 4.197, 7.603], [7.846, 0.888, 6.931], [8.237, 1.033, 10.036], [3.214, 9.617, 10.19], [4.77, 3.497, 5.421], [7.446, 5.605, 11.354], [1.775, 10.317, 10.481], [9.827, 8.807, 13.627], [8.081, 8.376, 6.916], [1.217, 0.791, 8.253], [8.729, 4.749, 11.91], [1.856, 8.238, 7.434], [2.934, 8.697, 14.781], [0.54, 10.451, 9.451], [8.982, 2.022, 6.635], [10.392, 9.069, 8.886], [5.984, 5.023, 11.646], [5.942, 7.779, 10.497], [7.738, 7.003, 12.228], [2.26, 1.358, 7.15], [3.602, 4.779, 7.419], [3.718, 9.927, 8.644], [0.998, 1.982, 13.193], [2.317, 4.683, 5.228], [8.342, 2.573, 10.588], [4.035, 2.142, 13.124], [7.567, 8.204, 8.475], [1.594, 2.268, 6.002], [10.159, 4.002, 5.39], [4.715, 6.122, 5.498], [6.066, 3.047, 6.304], [3.431, 5.889, 11.693], [7.142, 0.264, 10.946], [0.318, 7.854, 7.909], [0.245, 6.421, 8.683], [0.949, 6.817, 12.192], [8.157, 9.908, 6.375], [1.186, 2.84, 14.581], [4.162, 3.597, 8.362], [0.192, 2.969, 12.151], [5.778, 0.055, 11.778], [7.372, 3.883, 5.78], [3.384, 2.216, 7.963], [7.768, 0.681, 8.516], [3.17, 9.232, 7.267], [5.41, 7.195, 6.508], [4.152, 3.996, 9.94], [7.555, 5.903, 9.769], [2.515, 7.193, 11.965], [5.585, 6.609, 8.023], [2.811, 0.039, 6.374], [2.554, 1.627, 12.737], [9.612, 7.793, 6.788], [8.996, 4.578, 7.664], [4.389, 8.449, 6.576], [5.712, 3.369, 7.876], [6.094, 9.234, 12.726], [4.151, 0.018, 24.344], [1.808, 3.412, 19.127], [5.623, 0.019, 22.959], [3.04, 10.488, 20.68], [2.858, 8.776, 24.716], [8.143, 7.017, 22.764], [3.656, 7.855, 18.759], [7.015, 8.822, 21.12], [0.552, 1.712, 19.373], [8.147, 3.518, 22.766], [5.714, 7.616, 14.802], [4.151, 3.519, 24.346], [6.735, 5.271, 23.25], [4.398, 0.005, 19.17], [0.506, 5.075, 18.997], [5.618, 7.02, 22.956], [0.052, 1.768, 24.767], [0.052, 8.77, 24.769], [5.637, 1.716, 19.362], [7.005, 5.188, 21.084], [8.41, 3.478, 20.586], [7.005, 1.752, 21.029], [9.534, 8.701, 20.381], [2.898, 0.02, 22.758], [5.299, 8.767, 24.772], [1.708, 8.724, 21.237], [9.403, 3.518, 24.347], [8.46, 8.606, 16.872], [1.485, 5.273, 23.245], [1.775, 1.816, 21.088], [4.794, 5.699, 17.347], [0.441, 4.004, 16.934], [1.488, 1.771, 23.243], [0.367, 7.022, 22.954], [9.514, 0.365, 18.655], [6.738, 1.769, 23.252], [6.463, 0.021, 14.987], [1.4, 1.354, 17.144], [5.626, 8.871, 19.475], [8.258, 7.048, 20.664], [5.623, 3.52, 22.959], [6.711, 7.016, 19.291], [1.487, 8.771, 23.242], [0.372, 0.02, 22.953], [0.05, 5.27, 24.769], [5.296, 5.27, 24.772], [9.489, 5.492, 20.423], [3.149, 3.537, 20.604], [9.401, 7.019, 24.346], [8.149, 0.013, 22.766], [4.248, 5.49, 20.502], [9.562, 1.647, 20.854], [4.262, 1.78, 20.878], [8.389, 10.497, 20.571], [2.896, 3.521, 22.762], [9.406, 0.017, 24.345], [8.11, 5.271, 24.72], [8.112, 1.771, 24.721], [9.701, 7.059, 13.145], [2.856, 5.275, 24.716], [4.304, 1.999, 14.735], [1.734, 5.264, 20.986], [6.737, 8.769, 23.249], [2.892, 7.028, 22.76], [0.371, 3.521, 22.954], [2.86, 1.772, 24.715], [4.148, 7.021, 24.344], [5.3, 1.769, 24.772], [2.88, 7.066, 20.67], [5.28, 1.268, 17.161], [8.11, 8.768, 24.722], [5.805, 5.095, 19.282], [5.67, 8.475, 17.292], [5.564, 7.098, 16.404], [4.259, 8.684, 20.975], [6.94, 10.445, 19.141], [7.953, 1.175, 16.677], [1.351, 10.313, 19.55], [4.235, 9.706, 14.849], [5.367, 1.394, 12.557], [3.038, 3.688, 16.467], [10.125, 10.432, 15.911], [7.026, 3.471, 19.102], [1.668, 9.667, 14.982], [9.478, 6.498, 15.053], [4.106, 3.654, 12.63], [6.562, 8.025, 11.852], [1.519, 2.95, 16.297], [8.762, 6.948, 16.568], [8.866, 10.458, 17.079], [4.53, 3.463, 19.044], [1.442, 8.983, 17.338], [1.146, 10.33, 16.436], [9.811, 3.405, 19.131], [2.316, 7.622, 17.734], [9.633, 6.285, 17.815], [0.646, 8.832, 20.017], [7.155, 6.259, 16.587], [0.093, 10.008, 14.279], [3.381, 4.98, 17.18], [5.092, 0.714, 15.625], [3.211, 7.618, 16.016], [1.211, 7.338, 19.318], [5.734, 9.177, 14.3], [2.991, 7.96, 13.34]]}, "structure_after_r2SCAN": {"cell_angstrom": [10.5, 10.5, 30.0], "elements": "O Si Si Si O O O Si O O O Si Si O Si O Si Si Si O Si O O Si O O O Si Si O O O O O Si O O Si O O Si O O O O Si O O Si O O O O Si O Si O O O Si Si O O Si O O O O O O O O Hf O O Hf O O O O Hf O O Hf Hf O Hf O O O Hf O Hf O O O O O Hf O Hf O O O Hf O O Hf O O Hf Hf O O Hf O O O O Hf Hf O O O O Hf O Hf O O Hf O O O Hf O O O Hf O Hf O O Hf O V O O O O O O O O O O O O Be V V V O O Be O V O Be O Be Be V O O Be O", "tags": "111000111110010001101110010110011100010110000011001010110000011100100001212122111212211222111112212121112212111121222211221111222212112222221121111111111111111111111111111111111", "positions_angstrom": [[2.028, 5.566, 17.556], [4.407, 4.599, 11.415], [6.614, 7.11, 9.181], [1.159, 3.825, 6.016], [6.919, 7.622, 6.032], [6.469, 1.469, 6.253], [10.352, 4.127, 9.931], [9.543, 3.454, 11.144], [0.149, 0.494, 13.156], [9.786, 0.606, 10.198], [4.396, 10.151, 11.016], [8.874, 3.632, 6.342], [10.361, 4.846, 8.517], [2.837, 8.026, 10.566], [3.841, 4.795, 5.82], [1.033, 4.197, 7.603], [7.846, 0.888, 6.931], [8.228, 1.0, 10.035], [3.196, 9.56, 10.17], [4.77, 3.497, 5.421], [7.436, 5.547, 11.327], [1.771, 10.281, 10.473], [9.817, 8.628, 13.587], [8.081, 8.376, 6.916], [1.217, 0.791, 8.253], [8.732, 4.705, 11.886], [1.856, 8.238, 7.434], [2.851, 8.559, 14.711], [0.54, 10.448, 9.448], [8.982, 2.022, 6.635], [10.392, 9.069, 8.886], [5.987, 4.948, 11.622], [5.94, 7.745, 10.481], [7.712, 6.937, 12.205], [2.26, 1.358, 7.15], [3.602, 4.779, 7.419], [3.718, 9.927, 8.644], [0.978, 1.809, 13.082], [2.317, 4.683, 5.228], [8.313, 2.545, 10.569], [4.029, 2.075, 13.074], [7.567, 8.204, 8.475], [1.594, 2.268, 6.002], [10.159, 4.002, 5.39], [4.715, 6.122, 5.498], [6.066, 3.047, 6.304], [3.444, 5.845, 11.66], [7.134, 0.206, 10.923], [0.318, 7.854, 7.909], [0.245, 6.421, 8.683], [0.919, 6.681, 12.069], [8.157, 9.908, 6.375], [1.087, 2.556, 14.536], [4.162, 3.597, 8.362], [0.166, 2.86, 12.108], [5.769, -0.019, 11.752], [7.372, 3.883, 5.78], [3.384, 2.216, 7.963], [7.768, 0.681, 8.516], [3.17, 9.232, 7.267], [5.41, 7.195, 6.508], [4.142, 3.946, 9.943], [7.558, 5.875, 9.748], [2.471, 7.115, 11.874], [5.585, 6.609, 8.023], [2.811, 0.039, 6.374], [2.558, 1.565, 12.647], [9.612, 7.793, 6.788], [8.996, 4.578, 7.664], [4.389, 8.449, 6.576], [5.712, 3.369, 7.876], [6.08, 9.162, 12.696], [4.032, -0.278, 24.191], [1.692, 3.127, 18.968], [5.504, -0.276, 22.806], [2.919, 10.199, 20.536], [2.739, 8.48, 24.563], [8.024, 6.722, 22.612], [3.54, 7.603, 18.603], [6.9, 8.528, 20.967], [0.435, 1.43, 19.239], [8.028, 3.223, 22.613], [5.616, 7.429, 14.667], [4.032, 3.223, 24.194], [6.616, 4.976, 23.098], [4.284, -0.28, 19.039], [0.383, 4.798, 18.853], [5.499, 6.724, 22.804], [-0.067, 1.473, 24.614], [-0.068, 8.474, 24.616], [5.516, 1.439, 19.256], [6.88, 4.901, 20.929], [8.286, 3.196, 20.436], [6.882, 1.464, 20.888], [9.417, 8.414, 20.235], [2.779, -0.276, 22.605], [5.18, 8.472, 24.619], [1.585, 8.428, 21.087], [9.284, 3.223, 24.194], [8.398, 8.387, 16.675], [1.366, 4.978, 23.092], [1.653, 1.538, 20.936], [4.693, 5.45, 17.192], [0.303, 3.779, 16.815], [1.369, 1.475, 23.091], [0.248, 6.726, 22.801], [9.391, 0.082, 18.495], [6.619, 1.473, 23.099], [6.426, -0.21, 14.969], [1.272, 1.121, 17.086], [5.507, 8.586, 19.331], [8.136, 6.76, 20.514], [5.504, 3.224, 22.807], [6.601, 6.73, 19.135], [1.368, 8.476, 23.09], [0.253, -0.275, 22.8], [-0.069, 4.975, 24.617], [5.177, 4.974, 24.62], [9.365, 5.206, 20.282], [3.022, 3.26, 20.451], [9.282, 6.724, 24.194], [8.03, -0.283, 22.613], [4.128, 5.225, 20.343], [9.43, 1.358, 20.707], [4.13, 1.494, 20.744], [8.274, 10.205, 20.425], [2.777, 3.226, 22.61], [9.287, -0.279, 24.193], [7.99, 4.976, 24.567], [7.993, 1.476, 24.568], [9.685, 6.901, 13.057], [2.737, 4.979, 24.563], [4.291, 1.863, 14.672], [1.612, 4.981, 20.821], [6.618, 8.474, 23.097], [2.772, 6.733, 22.608], [0.252, 3.226, 22.801], [2.74, 1.476, 24.562], [4.029, 6.725, 24.192], [5.181, 1.473, 24.62], [2.769, 6.785, 20.522], [5.165, 1.029, 17.082], [7.99, 8.473, 24.57], [5.687, 4.817, 19.131], [5.592, 8.218, 17.166], [5.486, 6.857, 16.259], [4.143, 8.392, 20.835], [6.824, 10.16, 18.998], [7.836, 1.031, 16.604], [1.219, 10.027, 19.421], [4.167, 9.555, 14.792], [5.368, 1.349, 12.488], [2.93, 3.45, 16.363], [10.011, 10.313, 15.759], [6.913, 3.192, 18.953], [1.604, 9.555, 14.915], [9.449, 6.26, 14.933], [4.102, 3.606, 12.636], [6.555, 7.961, 11.836], [1.409, 2.716, 16.24], [8.69, 6.724, 16.424], [8.735, 10.269, 16.914], [4.418, 3.186, 18.923], [1.267, 8.734, 17.199], [1.016, 10.128, 16.356], [9.695, 3.127, 18.993], [2.166, 7.39, 17.612], [9.526, 6.07, 17.705], [0.52, 8.555, 19.876], [7.077, 6.042, 16.42], [0.069, 9.869, 14.164], [3.273, 4.773, 17.029], [5.047, 0.532, 15.534], [3.091, 7.431, 15.891], [1.088, 7.079, 19.164], [5.664, 8.998, 14.243], [2.901, 7.904, 13.238]]}, "run_times": ["melt and quench of 2 cells with the learned potential PET-MAD, 64 runs (177 atoms): 2,160 to 5,797 s each on 4 vCPUs (AMD EPYC, Intel Xeon).", "r²SCAN relaxation, 128 runs (177 atoms): 133 to 955 s each on 16 vCPUs (AMD EPYC, Intel Xeon).", "HSE06 single point, 4 runs (177 atoms): 702 to 1,275 s each on 16 vCPUs (AMD EPYC, Intel Xeon)."]}